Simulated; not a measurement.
{"step": "Si3H8* → SiH3SiH2* + SiH3*", "covered_by": "I*, 8 in the cell, or 5.9 a nm²", "face": "Mo₃Si(110)", "about": "Part of a network of reactions for the thermal atomic layer deposition of Mo3Si on itself. The slab was cut from the crystal at rev-vdW-DF2's lattice (a = 4.891 Å), and is 6.7 Å thick, with its lowest 44% of atoms held and Si outermost. In rev-vdW-DF2 it had the lowest surface energy of 15 endings of 5 low-index faces that aren't polar, each in its smallest cell, at chemical potentials midway between those of the film's equilibria with its two neighbouring solids. In rev-vdW-DF2's tests of this slab with Cl, CO and an adatom, a finer k-mesh than the energies' moved an energy of adsorption by up to 0.008 eV (0.5%), a wider cell (where the site was the same) by 0.005 eV (0.3%), and more held layers by 0.05 eV (3.1%), where the percentages are of those energies' mean size.", "method": "Plane-wave PAW DFT in our DFT code. rev-vdW-DF2 made the structures and vibrations, from starts that learned potentials proposed, and r²SCAN+rVV10, optB88-vdW and RPBE are single points on those structures. optB88-vdW is close kin to rev-vdW-DF2, so their agreement shows little. RPBE has no dispersion, so it binds large fragments too weakly, to the slab and to each other. A star marks what is adsorbed. Energies are electronic, with no zero-point energy unless they say so. PET-MAD ran with D3 dispersion. The slab is Mo48Si24, with its lowest 32 atoms held, in a cell of 1.35 nm² by 25 Å, with a dipole correction. Its k-mesh is 2×2 shifted for structures and 3×3 shifted for energies, which are extrapolated from a Gaussian smearing of 0.2 eV. Each energy had a search for lower electronic states. rev-vdW-DF2's also tested for a magnet, and the other methods have spin only where it found one. In a bond or a structure the slab's atoms are marked (s) and the layer's (l), and z is from the slab's highest atom under the layer alone. Atoms count as bonded within 1.22 times the sum of their covalent radii plus 0.1 Å, and hollows of different stacking aren't told apart. Wavenumbers are with the slab held still, so by the reduced mass the stretch of a bond to one of its atoms is too low, by up to about half where that atom is much the lighter. The layer is held still too, so the stretch of a heavy atom's bond to one of its light atoms can be several times too low. The layer's copies are spectators, and whatever the equation names is added to them. Every structure has that same count, which stay whole on the slab but are arranged anew, and its energy is taken against the layer alone, as its own search arranged it, which needn't be the lowest way. What is added can squeeze the spectators into the rest of a small cell, which can cost more than on a wide face at this coverage. Only a metal atom that is added, bare or in a complex, may bond to spectators, and not if one of its ligands is their like. Any other bond to one counts as another species, and so as another step. Whether such a layer would form, or last at a process's temperature, isn't tested here. Each reactant and product is at its lowest found, in a cell of its own with the whole layer. But Si3H8* was sought by landing the free molecule, so a lower form may lie behind a barrier. A path may pass through such a form, and the values still count from the given one.", "the_layer_alone_in_rev-vdW-DF2": {"copies_by_their_bonds": {"I to 1 Mo and 1 Si": 8}}, "search": "The learned potential PET-MAD began 36 scans and 80 guesses with the bonds half made, tried tops in 64 further arrangements of the spectators, and refined the lowest. DFT tried 2 of its lowest paths, and a lower one may exist. Moves between sites, of the spectators too, are taken to be faster than the step.", "known_errors": ["Against 15 barriers of small molecules on Ru, Rh, Ir and NiAl, derived from measurements (three are those of functionals that match molecular beams, one of them RPBE), the mean absolute error was 0.41 eV (46% of the mean size) in rev-vdW-DF2, 0.50 (55%) in r²SCAN+rVV10, 0.35 (39%) in optB88-vdW and 0.16 (18%) in RPBE. On average rev-vdW-DF2 put the 7 from the gas 0.56 eV (77%) too low, the 5 splittings on the surface 0.29 eV (31%) too low and the 3 recombinations 0.28 eV (22%) too high. In rev-vdW-DF2, 29 differences between them of over 0.2 eV (0.87 on average) were 58% off, and 86% had the right sign. So rev-vdW-DF2 missed our pass mark (0.2 eV and 25%, with differences under 50% off and 85% right in sign). RPBE met it. Trends between faces are barely tested. No measured case had a halogen, a precursor or a large ligand, or was on Mo or a silicide.", "That check is of clean faces. Among spectators only two values were checked, water's binding among O on Ru and CO's barrier to burning among O on Rh (with 0.44 of a layer, against the measured 0.5), and the mean absolute error was 0.18 eV (20% of the mean size) in rev-vdW-DF2, 0.33 (37%) in r²SCAN+rVV10, 0.18 (21%) in optB88-vdW and 0.27 (30%) in RPBE. These are too few for a pass.", "A lower arrangement may exist. A fragment that is no step's reactant has seldom had such a start.", "Of 161 random states and tops on covered faces, a search twice as long from another seed found one lower by over 0.1 eV for 29 (18%), by 1.12 eV at most, and only a higher one for 25. It found one for 1 of the 2 that had none.", "In 14 random cases with no spin in the narrower cells, VASP's r²SCAN+rVV10 gave the saddles' heights over their two ends within 0.008 eV of this program's on average (1.0% of their mean size), and 0.04 eV at worst."], "outcome": "On the lowest proposed path DFT found no saddle, and its products relaxed straight back to the reactants. The path may rise further, so the barrier is a lower bound for it. The top is no stationary point: DFT relaxed it with its reacting coordinates held where PET-MAD's path was highest, and with springs on any other bond within the adsorbate that was about to part.", "top_above_the_reactants_eV": {"covered": {"r²SCAN+rVV10": 1.68, "optB88-vdW": 1.74, "RPBE": 2.79}, "clean": {"rev-vdW-DF2": 0.46, "r²SCAN+rVV10": 0.47, "optB88-vdW": 0.43, "RPBE": 0.39}}, "top_above_the_free_molecule_eV": {"covered": {"r²SCAN+rVV10": 1.29, "optB88-vdW": 1.24, "RPBE": 3.0, "signs": "agree"}, "clean": {"rev-vdW-DF2": -1.7, "r²SCAN+rVV10": -1.78, "optB88-vdW": -1.52, "RPBE": -0.56}}, "top_above_the_products_eV": {"covered": {"r²SCAN+rVV10": 1.23, "optB88-vdW": 0.86}, "clean": {"rev-vdW-DF2": 1.57, "r²SCAN+rVV10": 1.79, "optB88-vdW": 1.32, "RPBE": 1.4}}, "reaction_energy_eV": {"covered": {"rev-vdW-DF2": 0.48, "r²SCAN+rVV10": 0.45, "optB88-vdW": 0.88, "RPBE": 1.59, "range": "1.14 eV, 134% of their mean size (0.43 eV without RPBE)", "signs": "agree"}, "clean": {"rev-vdW-DF2": -1.11, "r²SCAN+rVV10": -1.31, "optB88-vdW": -0.89, "RPBE": -1.0}}, "entrance": {"about": "A rough estimate of what it costs to get through the layer. PET-MAD pressed the molecule through the layer onto the slab and lifted it off in several ways, and DFT relaxed only the highest point of the lowest one or two, with the height of its centre held and springs that keep its bonds from stretching far, which can raise it. A point whose layer then moved by over 0.8 Å is passed over, so the easiest way in may be lower. It lay 1.8 Å from the slab. That is no saddle, it includes any rearranging of the layer, and the factor has no entropy. The layer moved by up to 0.3 Å in that relaxation, so a point further in may lie higher.", "above_the_free_molecule_eV": {"rev-vdW-DF2": 0.75, "r²SCAN+rVV10": 0.74, "optB88-vdW": 0.83, "RPBE": 2.3, "signs": "agree"}, "°C": [200, 300, 400], "log10_Boltzmann_factor": {"rev-vdW-DF2": [-8.0, -6.6, -5.6], "r²SCAN+rVV10": [-7.9, -6.5, -5.6], "optB88-vdW": [-8.8, -7.3, -6.2], "RPBE": [-24.5, -20.2, -17.2], "range": [16.6, 13.7, 11.6], "range_without_RPBE": [0.9, 0.8, 0.6]}}, "rates": {"about": "By transition-state theory, at kT/h over the highest in free energy of the top and the two sides, with no tunnelling, diffusion or count of equivalent paths. Where two fragments meet, a constant is per site, and is to be multiplied by both coverages. The adsorbate's atoms vibrate harmonically on a rigid slab, with imaginary modes and those under 50 cm⁻¹ raised to that, which understates the entropy of what is loosely bound. They leave out the layer's own vibrations and the entropy of its arrangements.", "°C": [200, 300, 400], "forward": {"rev-vdW-DF2_zero_point_change_to_the_top_eV": 0.0, "rev-vdW-DF2_prefactor_over_the_top_at_300_°C_per_s": "5.8e+09", "log10_rate_constant_per_s": {"rev-vdW-DF2": [-6.8, -4.0, -2.0], "r²SCAN+rVV10": [-8.1, -5.1, -2.9], "optB88-vdW": [-8.7, -5.5, -3.3], "RPBE": [-19.9, -14.8, -11.2], "range": [13.1, 10.8, 9.2], "range_without_RPBE": [1.9, 1.5, 1.3]}}, "backward": {"rev-vdW-DF2_zero_point_change_to_the_top_eV": 0.06, "rev-vdW-DF2_prefactor_over_the_top_at_300_°C_per_s": "4.2e+12", "log10_rate_constant_per_s": {"rev-vdW-DF2": [0.5, 2.6, 4.1], "r²SCAN+rVV10": [-1.0, 1.4, 3.0], "optB88-vdW": [2.9, 4.6, 5.8], "RPBE": [-0.7, 1.6, 3.3], "range": [3.9, 3.2, 2.8], "range_without_RPBE": [3.9, 3.2, 2.8]}}, "from_the_gas": {"about": "Of an ideal gas that is trapped at every collision, and then either leaves or takes this step, on 15 sites a nm². It assumes a free way to where the path begins, which may be a ready hole in the layer, so the real chance may be orders of magnitude lower, as by the entrance's factor.", "collisions_per_site_and_s_at_10_Pa": [8400.0, 7600.0, 7000.0], "log10_chance_per_collision_if_the_way_in_is_free": {"rev-vdW-DF2": [-19.6, -17.3, -15.6], "r²SCAN+rVV10": [-20.7, -18.2, -16.4], "optB88-vdW": [-20.1, -17.7, -15.9], "RPBE": [-38.9, -33.2, -29.2], "range": [19.3, 15.9, 13.6], "range_without_RPBE": [1.1, 0.9, 0.8]}}}, "in_rev-vdW-DF2": {"apart": {"Si3H8*": "it lies clear of the slab", "SiH3SiH2*": "Si to 2 Mo and 2 Si; H to 1 Mo (×2)", "SiH3*": "Si to 2 Mo and 2 Si; H to 1 Mo (×2)"}, "along_the_path": {"before": {"eV_against_the_top_on_the_structures_mesh": -0.61, "parting_Si1–Si5_Å": 3.14, "bonded": "Si to 1 Si; Si to 2 Mo and 1 Si; H to 1 Mo (×2)"}, "top": {"eV_against_the_top_on_the_structures_mesh": 0.0, "parting_Si1–Si5_Å": 4.15, "bonded": "Si to 1 Si; Si to 2 Mo and 1 Si; H to 1 Mo (×2)"}}, "at_the_top": {"bonds_to_the_slab_Å": {"Si1–Si(s)": [2.46], "Si5–Si(s)": [2.2], "Si5–Mo(s)": [2.72, 2.87], "H6–Mo(s)": [1.9], "H7–Mo(s)": [1.91]}, "own_bonds_Å": {"Si1–H2": 1.51, "Si1–H3": 1.49, "Si1–H4": 1.48, "Si5–H6": 1.63, "Si5–H7": 1.62, "Si5–Si8": 2.36, "Si8–H9": 1.49, "Si8–H10": 1.49, "Si8–H11": 1.49}, "bader_charge_e": -0.34, "bader_charges_e": {"Si1": 2.0, "Si5": 0.44, "Si8": 2.22}, "work_function_eV": {"the_layer_alone": 4.83, "with_it": 4.87}, "wavenumbers_cm-1": "66 79 111 130 148 167 178 216 278 400 424 476 482 484 488 516 547 768 802 868 893 895 940 1224 1246 1407 1464 2077 2134 2159 2182 2191 2214", "to_the_nearest_spectators_Å": ["H7–I(l) 2.91", "H6–I(l) 2.91", "H4–I(l) 3.13"], "structure_Å": "Si1 0.00 0.00 2.53; H2 -0.40 -1.26 3.26; H3 -0.83 1.09 3.14; H4 1.46 0.18 2.68; Si5 -3.70 -1.63 1.60; H6 -2.36 -2.53 1.35; H7 -3.31 -0.07 1.38; Si8 -3.95 -1.72 3.94; H9 -2.84 -0.95 4.56; H10 -3.90 -3.16 4.32; H11 -5.27 -1.11 4.26; Si(s) -0.69 -0.43 0.21; Mo(s) -2.41 -2.70 -0.54; Mo(s) -3.19 0.27 -0.50; Si(s) -5.02 -1.99 -0.12; I(l) -4.34 2.29 2.73; I(l) -1.04 -4.64 2.86; I(l) 4.54 0.13 2.10"}}, "notes": ["Si3H8* is bound differently on the clean face (Si to 1 Mo; H to 1 Mo (×3); Si to 2 Mo and 2 Si), so the two faces' values are of unlike states.", "In RPBE the reactant lies above the free molecule at this structure, so barriers and rates from that state mean little there."], "doubts": ["Some of these results are doubtful; see the notes after them."], "notes_on_the_results": {"doubts": ["On PET-MAD 12 of 56 starts of Si3H8* broke up, so it may split where it reaches the slab, as most of those starts put it in a ready hole in the layer. Its state is only the lowest that stayed whole.", "On PET-MAD 9 of 48 starts of Si3H8* on the clean face broke up, so it may split as it lands. Its state is only the lowest that stayed whole.", "In rev-vdW-DF2 1 of 5 starts of SiH3* didn't stay as they were. The lowest of those bonded to a spectator, or changed or pushed off one, 0.17 eV below the given state, which may be short-lived."]}, "run_times": ["a search for a fragment's layers with the learned potential PET-MAD (84 atoms): 1,198 s on 16 vCPUs (AMD EPYC).", "anneals by molecular dynamics, and relaxations with a learned potential, and not DFT (80 atoms): 90 s on one shared H100.", "relaxations with a learned potential, and not DFT (80 atoms): 1 s on one shared H100.", "rev-vdW-DF2 relaxation of a slab in our DFT code, 4 runs (80 atoms): 91 to 190 s each on 16 vCPUs (AMD EPYC).", "rev-vdW-DF2 single point on a slab in our DFT code, with a search for lower electronic states, 4 runs (80 to 91 atoms): 34 to 606 s each on 16 vCPUs (AMD EPYC, Intel Xeon).", "a search for a fragment's poses with the learned potential PET-MAD (83 atoms): 602 s on 16 vCPUs (AMD EPYC).", "a search for a step's saddles with the learned potential PET-MAD, 2 runs (83 to 91 atoms): 1,119 to 1,636 s each on 16 vCPUs (AMD EPYC).", "a search for a fragment's poses among spectators with the learned potential PET-MAD (91 atoms): 1,046 s on 16 vCPUs (Intel Xeon).", "rev-vdW-DF2 search for a saddle and its ends in our DFT code, with the learned potential PET-MAD choosing the steps (91 atoms): 497 s on 16 vCPUs (AMD EPYC).", "r²SCAN+rVV10 single point on a slab in our DFT code, with a search for lower electronic states, 2 runs (80 to 91 atoms): 178 to 269 s each on 16 vCPUs (AMD EPYC).", "optB88-vdW single point on a slab in our DFT code, with a search for lower electronic states, 2 runs (80 to 91 atoms): 56 to 66 s each on 16 vCPUs (AMD EPYC).", "RPBE single point on a slab in our DFT code, with a search for lower electronic states, 2 runs (80 to 91 atoms): 44 to 73 s each on 16 vCPUs (AMD EPYC).", "rev-vdW-DF2 force constants of an adsorbate by finite differences in our DFT code, 2 runs (91 atoms): 507 to 627 s each on 16 vCPUs (AMD EPYC)."]}